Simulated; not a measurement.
{"formula": "FeNi12Ga3", "space_group": "P4/mmm", "property": "magnetocrystalline anisotropy and orbital moments", "method": {"name": "r²SCAN with spin–orbit coupling, in the projected form, by second variation, summed by tetrahedra", "program": "dft", "known_error": "On 20 ferromagnetic metals in our tests, given their measured structures and orders, it had the measured easy direction for 16 and the anisotropy constant within a factor of two for 10, but another order can reverse its sign. r²SCAN has no unique form for spins that can tilt. On 60 random magnets with small cells, in the DFT code but with smearing, older PAW data and coarser k-meshes, the spin–orbit part in its multicollinear form, which we trust less, differed from the projected form's by a median of 21%, and had the other sign for 6. In the projected form, second variation came within 10% of self-consistent runs for 56 of the 58 of those that had both."}, "notes": ["The anisotropy is for 0 K, and includes the dipolar energy. We haven't tested the orbital moments against measurements.", "An element's sites are numbered as they come in the structure.", "The remaining notes are on the crystal's structure and ground state.", "r²SCAN can give a metal moments that are too large, or that the real one lacks, and can choose the wrong order."], "structure": {"cell": {"a": 3.536, "c": 14.112}, "sites": [["Fe", "1a", 0, 0, 0], ["Ni", "1c", 0.5, 0.5, 0], ["Ni", "1d", 0.5, 0.5, 0.5], ["Ni", "2h", 0.5, 0.5, 0.249], ["Ni", "4i", 0, 0.5, 0.1223], ["Ni", "4i", 0, 0.5, 0.3743], ["Ga", "1b", 0, 0, 0.5], ["Ga", "2g", 0, 0, 0.2495]], "relaxed_in": "r²SCAN", "starting_structure": "a calculated one from the Alexandria database"}, "values": {"anisotropy_constant_MJ_per_m3": -0.052, "anisotropy_energy_meV_per_magnetic_atom": -0.0095, "easy_plane_at_right_angles_to": "c", "direction_is_clear_of_the_k_point_error": true, "field_that_turns_it_out_of_the_plane_T": 0.24, "spin_magnetisation_T": 0.55, "orbital_moments_μB": {"spins along c": {"Fe": 0.05, "Ni1": 0.043, "Ni2": 0.019, "Ni3": 0.018, "Ni4": 0.036, "Ni5": 0.022}, "spins along a": {"Fe": 0.048, "Ni1": 0.039, "Ni2": 0.025, "Ni3": 0.025, "Ni4": 0.034, "Ni5": 0.02}}}, "ground_state": {"method": "r²SCAN", "program": "dft", "energy_above_hull_meV_per_atom": 0, "magnetic_order": "ferromagnetic"}, "notes_on_the_results": {"notes": ["Spin–orbit coupling is added to the collinear state by second variation. In r²SCAN the spin moments within atomic spheres are Fe 3.20, Ni1 0.75, Ni2 0.39, Ni3 0.40, Ni4 0.65, Ni5 0.37, Ga1 −0.03, Ga2 −0.03 μB. The magnetic atoms are taken to be those of Fe, Ni1 and Ni4.", "The spins lie in the plane at right angles to c. Along c they cost 0.0095 meV per magnetic atom more, so K = −0.052 MJ/m³, to within about 0.012 from the k-points and how they are summed.", "In meV per magnetic atom, the energy along a less that along c is made of +0.0051 from spin–orbit coupling in second variation with smearing, +0.0018 from removing the smearing and −0.0165 from the dipolar fields between the atoms (without a sample's shape). Half the change in each element's spin–orbit energy is Fe +0.0078, Ni −0.0022, Ga −0.0002. That splits what two elements cause together equally between them, and would add up to the first part if second order were exact.", "Orbital moments are means over a site's atoms, projected on orthogonalised (Löwdin) atomic orbitals, in second variation, and positive where parallel to the atom's spin.", "As a magnet it has no easy axis, and so no magnetic hardness.", "The dipolar part is summed over the spin density of the run without spin–orbit coupling. It leaves out each atom's field on itself, taking an atom to be all the points that lie nearest to it. With touching spheres as the atoms, it would be −0.0164 meV per magnetic atom, in place of −0.0165.", "In its projected form, r²SCAN sees the spin density only along the direction that is being tested, so a tilt of the spins away from that direction has no exchange field.", "The finest k-mesh has 2,904 points. The directions' energies are summed on it by tetrahedra, which have no smearing but converge more slowly with the k-mesh. The density, the spin and orbital moments and the elements' shares have a Gaussian smearing of 0.1 eV. The PAW data and the cutoff, of 561 eV, are the defaults of the DFT code."]}, "run_times": {"this_property": ["r²SCAN single point (16 atoms, 363 k-points, spin-polarised): 28 s on 8 vCPUs (Intel Xeon).", "NumPy and SciPy, dipolar sum over the spin density: 6 s on 8 vCPUs (Intel Xeon).", "r²SCAN single point with force-theorem magnetic anisotropy, continued from the converged state (16 atoms, 363 k-points, 2,904-point k-mesh for the non-self-consistent bands, spin-polarised): 5.8 min on 8 vCPUs (Intel Xeon).", "Together these used 51 vCPU-minutes."]}}